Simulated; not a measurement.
{"fragment": "MoO2Br", "formula": "MoO2Br", "covered_by": "Si*, 24 in the cell, or 17.7 a nm²", "face": "Mo₃Si(110)", "about": "Part of a network of reactions for the thermal atomic layer deposition of Mo3Si on itself. The slab was cut from the crystal at rev-vdW-DF2's lattice (a = 4.891 Å), and is 6.7 Å thick, with its lowest 44% of atoms held and Si outermost. In rev-vdW-DF2 it had the lowest surface energy of 15 endings of 5 low-index faces that aren't polar, each in its smallest cell, at chemical potentials midway between those of the film's equilibria with its two neighbouring solids. In rev-vdW-DF2's tests of this slab with Cl, CO and an adatom, a finer k-mesh than the energies' moved an energy of adsorption by up to 0.008 eV (0.5%), a wider cell (where the site was the same) by 0.005 eV (0.3%), and more held layers by 0.05 eV (3.1%), where the percentages are of those energies' mean size.", "method": "Plane-wave PAW DFT in our DFT code. rev-vdW-DF2 made the structures and vibrations, from starts that learned potentials proposed, and r²SCAN+rVV10, optB88-vdW and RPBE are single points on those structures. optB88-vdW is close kin to rev-vdW-DF2, so their agreement shows little. RPBE has no dispersion, so it binds large fragments too weakly, to the slab and to each other. A star marks what is adsorbed. Energies are electronic, with no zero-point energy unless they say so. PET-MAD ran with D3 dispersion. The slab is Mo48Si24, with its lowest 32 atoms held, in a cell of 1.35 nm² by 25 Å, with a dipole correction. Its k-mesh is 2×2 shifted for structures and 3×3 shifted for energies, which are extrapolated from a Gaussian smearing of 0.2 eV. Each energy had a search for lower electronic states. rev-vdW-DF2's also tested for a magnet, and the other methods have spin only where it found one. In a bond or a structure the slab's atoms are marked (s) and the layer's (l), and z is from the slab's highest atom under the layer alone. Atoms count as bonded within 1.22 times the sum of their covalent radii plus 0.1 Å, and hollows of different stacking aren't told apart. Wavenumbers are with the slab held still, so by the reduced mass the stretch of a bond to one of its atoms is too low, by up to about half where that atom is much the lighter. The layer is held still too, so the stretch of a heavy atom's bond to one of its light atoms can be several times too low. The layer serves as the surface. Its atoms stay near their places in the lowest arrangement found in which all touch the slab, and none of the slab's moves by over about 1.8 Å. Each energy is taken against that layer alone. Whatever the equation names is added to the whole layer. Whether such a layer would form, or last at a process's temperature, isn't tested here.", "the_layer_alone_in_rev-vdW-DF2": {"copies_by_their_bonds": {"Si to 1 Si": 7, "Si to 3 Mo and 2 Si": 5, "Si to 2 Mo and 2 Si": 4, "Si to 1 Mo": 3, "Si to 2 Mo and 1 Si": 2, "Si to 3 Mo and 1 Si": 2, "Si to 3 Mo and 3 Si": 1}, "contacts_of_bonding_length_between_copies": {"Si–Si": 40}}, "known_errors": ["Against 9 binding energies of H, O and small molecules on Ru, Rh and Ir, derived from measurements, the mean absolute error was 0.33 eV (29% of the mean size) in rev-vdW-DF2, 0.49 (43%) in r²SCAN+rVV10, 0.33 (29%) in optB88-vdW and 0.29 (25%) in RPBE. In rev-vdW-DF2, all of them were too strong. RPBE's error is mostly that of NH₃ and two alkanes, which it binds too weakly or not at all. In rev-vdW-DF2, 7 differences between them of over 0.2 eV (0.61 on average) were 25% off, and 100% had the right sign. So rev-vdW-DF2 missed our pass mark (0.2 eV and 25%, with differences under 50% off and 85% right in sign). Trends between faces are barely tested. No measured case had a halogen, a precursor or a large ligand, or was on Mo or a compound.", "In all 26 whole reactions that were checked against tabulated enthalpies (of metal halides, carbonyls and RuO₄), all four methods put the way from the gaseous precursor to the film too far uphill, by a mean 1.6 to 1.9 eV a molecule (47% to 57% of the mean size). Their spread doesn't show this error, and how it's shared among the steps is unknown.", "That check is of clean faces. Among spectators only two values were checked, water's binding among O on Ru and CO's barrier to burning among O on Rh (with 0.44 of a layer, against the measured 0.5), and the mean absolute error was 0.18 eV (20% of the mean size) in rev-vdW-DF2, 0.33 (37%) in r²SCAN+rVV10, 0.18 (21%) in optB88-vdW and 0.27 (30%) in RPBE. These are too few for a pass.", "A lower arrangement may exist. A fragment that is no step's reactant has seldom had such a start.", "Of 161 random states and tops on covered faces, a search twice as long from another seed found one lower by over 0.1 eV for 29 (18%), by 1.12 eV at most, and only a higher one for 25. It found one for 1 of the 2 that had none.", "In 14 random cases with no spin in the narrower cells, VASP's r²SCAN+rVV10 gave the saddles' heights over their two ends within 0.008 eV of this program's on average (1.0% of their mean size), and 0.04 eV at worst."], "search": "The learned potential PET-MAD relaxed 112 starts, and then 64 changes to the lowest. Another learned potential relaxed the lowest again, with more starts. DFT relaxed 4 of the proposed structures.", "reaction": "MoO2Br(g) → MoO2Br*", "its_energy_eV": {"covered": {"rev-vdW-DF2": -3.79, "r²SCAN+rVV10": -4.19, "optB88-vdW": -3.84, "RPBE": -2.22, "range": "1.97 eV, 56% of their mean size (0.40 eV without RPBE)", "signs": "agree"}, "clean": {"rev-vdW-DF2": -4.42, "r²SCAN+rVV10": -4.59, "optB88-vdW": -4.36, "RPBE": -2.86}}, "rise_from_the_clean_face_eV": {"rev-vdW-DF2": 0.63, "r²SCAN+rVV10": 0.4, "optB88-vdW": 0.51, "RPBE": 0.64, "range": "0.24 eV, 44% of their mean size (0.23 eV without RPBE)", "signs": "agree"}, "in_rev-vdW-DF2": {"bonded": "Mo to 5 Si; O to 2 Si; O to 1 Si", "bonded_on_the_clean_face": "Mo to 3 Mo and 2 Si; Br to 1 Mo and 1 Si; O to 1 Si; O to 1 Mo and 1 Si", "bonds_to_the_slab_Å": {"Mo1–Si(l)": [2.43, 2.51, 2.53, 2.81], "Mo1–Si(s)": [2.98], "O3–Si(l)": [1.74, 1.77], "O4–Si(l)": [1.64]}, "own_bonds_Å": {"Mo1–Br2": 2.51, "Mo1–O3": 2.36, "Mo1–O4": 2.0}, "bader_charge_e": -2.41, "bader_charges_e": {"Mo1": 1.01, "Br2": -0.47, "O3": -1.58, "O4": -1.37}, "work_function_eV": {"the_layer_alone": 4.65, "with_it": 4.95}, "structure_Å": "Mo1 0.00 0.00 2.67; Br2 0.85 -1.22 4.69; O3 -1.50 -1.83 2.61; O4 -1.79 0.88 2.82; Si(s) -0.98 -0.76 -0.03; Si(l) 0.23 1.19 0.56; Si(l) 2.79 0.19 2.45; Si(l) 0.96 2.34 2.55; Si(l) 1.42 -1.04 0.88; Si(l) -2.96 -1.65 1.63; Si(l) -0.94 -3.17 1.67; Si(l) -2.93 1.30 1.71"}, "doubts": ["Some of these results are doubtful; see the notes after them."], "notes_on_the_results": {"doubts": ["MoO2Br* moves an atom of the slab or the layer by 1.11 Å, so it doesn't simply lie on the face as that was cut."]}, "run_times": ["a search for a fragment's layers with the learned potential PET-MAD (104 atoms): 2,033 s on 16 vCPUs (AMD EPYC).", "anneals by molecular dynamics, and relaxations with a learned potential, and not DFT (96 atoms): 96 s on one shared H100.", "relaxations with a learned potential, and not DFT, 2 runs (96 to 100 atoms): 3 to 15 s each on one shared H100.", "rev-vdW-DF2 relaxation of a slab in our DFT code, 9 runs (96 to 100 atoms): 106 to 453 s each on 16 vCPUs (AMD EPYC, Intel Xeon).", "rev-vdW-DF2 single point on a slab in our DFT code, with a search for lower electronic states, 5 runs (96 to 100 atoms): 51 to 1,107 s each on 16 vCPUs (AMD EPYC, Intel Xeon).", "a search for a fragment's poses with the learned potential PET-MAD (100 atoms): 775 s on 16 vCPUs (AMD EPYC).", "r²SCAN+rVV10 single point on a slab in our DFT code, with a search for lower electronic states, 2 runs (96 to 100 atoms): 239 to 280 s each on 16 vCPUs (AMD EPYC).", "optB88-vdW single point on a slab in our DFT code, with a search for lower electronic states, 2 runs (96 to 100 atoms): 88 to 93 s each on 16 vCPUs (AMD EPYC).", "RPBE single point on a slab in our DFT code, with a search for lower electronic states, 2 runs (96 to 100 atoms): 60 to 63 s each on 16 vCPUs (AMD EPYC, Intel Xeon).", "rev-vdW-DF2 force constants of an adsorbate by finite differences in our DFT code (100 atoms): 379 s on 16 vCPUs (AMD EPYC)."]}